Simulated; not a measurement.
{"formula": "YTiO3", "space_group": "Pnma", "property": "the optical frequencies, with the atoms that move in each", "method": {"name": "lattice dynamics at Γ, starting from the crystal as relaxed in LAK", "program": "VASP 6.6.1", "run_in": "LAK", "as_run": ["VASP calculated the vibrations at Γ from displacements in LAK, for the relaxed crystal, in its magnetic order."], "in_general": "The harmonic frequencies at the zone centre of the primitive cell are calculated in the ground state's own method and magnetic order, for a metal or an insulator. They leave out the longitudinal shift, anharmonicity and the rest of the zone, so they can't show that a crystal is stable. Against 15 or more crystals' measurements, r²SCAN's and HSE06's highest frequency was typically 2 or 3% off, more if soft. Our DFT code gives the force constants, or VASP the forces on displaced atoms, from which our own scripts take them. The scripts impose the crystal's symmetry and the acoustic sum rule, and find the modes."}, "notes": ["VASP calculated the vibrations at Γ from displacements in LAK, for the relaxed crystal, in its magnetic order."], "values": {"lowest_optical_vibration_at_Γ_in_cm⁻¹": 107, "highest_vibration_at_Γ_without_the_longitudinal_shift_in_cm⁻¹": 611}, "structure": {"cell": {"a": 5.76, "b": 7.662, "c": 5.361}, "sites": [["Y", "4c", 0.074, 0.25, 0.4774], ["Ti", "4a", 0, 0, 0], ["O", "4c", 0.456, 0.25, 0.623], ["O", "8d", 0.191, 0.5573, 0.6907]], "relaxed_in": "LAK", "starting_structure": "a measured one from the Crystallography Open Database"}, "notes_on_the_results": {"notes": ["Optical vibrations at Γ in cm⁻¹, each with the element that has the largest share of its kinetic energy: 107 (79% Y), 132 (74% Y), 138 (92% Y), 145 (93% Y), 146 (73% Y), 150 (92% Y), 161 (81% Y), 163 (51% O), 165 (88% Y), 178 (43% O), 197 (73% Ti), 201 (45% Y), 213 (96% Y), 223 (91% Ti), 230 (45% Y), 247 (89% O), 262 (65% Ti), 270 (87% O), 276 (59% O), 289 (97% O), 296 (99% O), 299 (77% Ti), 302 (96% O), 304 (86% O), 311 (98% O), 318 (69% Ti), 318 (93% O), 325 (62% O), 328 (86% Ti), 340 (77% O), 348 (94% O), 348 (57% Ti), 352 (45% Ti), 359 (50% O), 359 (79% O), 361 (56% Ti), 403 (73% O), 405 (98% O), 410 (70% Ti), 433 (98% O), 436 (77% O), 440 (100% O), 465 (96% O), 466 (90% O), 477 (99% O), 480 (91% O), 499 (91% O), 500 (100% O), 500 (98% O), 511 (92% O), 513 (100% O), 516 (96% O), 527 (89% O), 543 (77% O), 548 (100% O), 569 (100% O), 611 (97% O). In a polar crystal these are the transverse frequencies.", "Each element's frequency in cm⁻¹, if one of its atoms moved in every primitive cell, all in step, with the other atoms held, as a root mean square over sites and directions: Y 187, Ti 310 and O 410. The root mean square of all the frequencies at Γ, with the three acoustic ones as zero, is 356 cm⁻¹."]}, "run_times": {"this_calculation": ["VASP, LAK forces in one displaced cell for Γ phonons, 20 runs (20 atoms, 180 k-points, spin-polarised): 17 to 49 min each on 16 vCPUs, summing to 11 h."]}}